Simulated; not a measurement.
{"formula": "ScIrZn4", "space_group": "F-43m", "property": "band gap under pressure", "method": {"name": "r²SCAN, from cells of slightly less and more volume with the shape and atoms relaxed, at 0 K", "program": "dft", "known_error": "In our tests of r²SCAN on nine mostly stiff crystals without moments, the gap's dE/d ln V was on average 1.0 eV from the measured one and its dE/dP 7 meV per GPa, though a soft crystal's error per GPa can be many times that."}, "notes": ["The slopes leave out spin–orbit coupling, which can change them.", "The remaining notes are on the crystal's structure and ground state.", "In an intermetallic compound, boride, carbide or silicide of a transition metal, the gap in r²SCAN can be too wide as well as too narrow."], "caution": "Some of these results are doubtful; see the notes after them.", "structure": {"cell": {"a": 6.985}, "sites": [["Sc", "4a", 0, 0, 0], ["Ir", "4c", 0.25, 0.25, 0.25], ["Zn", "16e", 0.6245, 0.6245, 0.6245]], "relaxed_in": "r²SCAN", "starting_structure": "a calculated one from the Alexandria database"}, "values": {"gap_slope_with_pressure_meV_per_GPa": 4.5, "gap_slope_with_log_volume_eV": -0.67, "least_direct_gap_slope_with_log_volume_eV": -0.67, "hydrostatic_bulk_modulus_GPa": 148}, "ground_state": {"method": "r²SCAN", "program": "dft", "energy_above_hull_meV_per_atom": 0, "band_gap_eV": 0.74, "band_gap_with_spin_orbit_eV": 0.71, "magnetic_order": "none"}, "notes_on_the_results": {"notes": ["With 2% less and more volume (steps of 0.02 in ln V), and the shape and atoms relaxed, the pressure changes by +3.09 and −2.82 GPa, which is a bulk modulus of 148 GPa.", "The r²SCAN gap changes by +13 meV when squeezed and by −14 meV when stretched, so dE/d ln V is −0.67 eV and dE/dP is 4.5 meV per GPa.", "The gap stays direct, so the least direct gap has nearly the same slope.", "A slope of under 1 eV in the volume is within the method's error, so even its sign is unsure."]}, "run_times": {"this_property": ["r²SCAN relaxation in a fixed cell, 3 runs (6 atoms, 432 k-points): from 8 s (1 step) to 10 s (3 steps) on 4 vCPUs (AMD EPYC), summing to 28 s.", "r²SCAN single point with band energies, 3 runs (6 atoms, 5×5×5 k-mesh, bands at 22 k-points): 6 s each on 4 vCPUs (AMD EPYC), summing to 18 s.", "Together these used 3.1 vCPU-minutes."]}}